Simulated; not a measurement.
{"material": "amorphous Hf₅₄Si₂₄La₁₁Ti₁₁ oxide", "nominal_atomic_percent": {"Hf": 18.34, "La": 3.74, "O": 66.04, "Si": 8.15, "Ti": 3.74}, "how_its_cells_were_made": "The learned potential PET-MAD-S 1.6 cooled 6 melts of about 100 atoms (starting temperature 4100 to 4400 K) at 89 to 98 K/ps, with its pressure corrected to DFT's, to 45% of their starting temperature, and then to 300 K in a few ps. VASP, in r²SCAN+rVV10 without spin, then relaxed each glass's atoms and volume at 0 K. Springs kept the hot anions from pairing. So fast a quench leaves more disorder than a real glass has, and the composition may really crystallise or unmix.", "cell": "Number 1 of 6. One cell's values scatter about the glass's.", "atoms_in_the_cell": {"Hf": 18, "La": 4, "O": 66, "Si": 8, "Ti": 4}, "structure": {"method": "A learned potential's quench, last relaxed in r²SCAN+rVV10 by our DFT code.", "cubic_cell_side_angstrom": 10.887, "positions_angstrom": {"Hf": [[10.82, 4.71, 9.69], [6.46, 3.05, 5.92], [4.23, 4.98, 7.65], [3.86, 9.41, 2.68], [6.52, 6.36, 3.34], [4.33, 2.43, 9.37], [9.38, 7.51, 9.04], [2.25, 1.4, 0.66], [5.04, 4.44, 0.89], [3.76, 7.79, 5.73], [6.47, 7.44, 7.18], [1.48, 2.06, 7.68], [0.61, 9.86, 6.37], [7.36, 1.93, 0.32], [8.81, 8.52, 5.43], [7.16, 9.5, 2.58], [6.4, 10.84, 5.53], [7.27, 4.13, 8.87]], "La": [[10.76, 7.79, 2.53], [8.79, 0.39, 8.32], [5.34, 7.72, 10.56], [9.1, 1.35, 3.64]], "O": [[5.7, 7.14, 5.2], [8.47, 0.33, 10.63], [8.88, 5.42, 9.18], [0.35, 6.54, 8.62], [4.69, 7.81, 7.75], [4.52, 9.77, 5.97], [2.57, 1.41, 9.41], [7.97, 7.86, 3.67], [2.49, 4.57, 4.22], [5.59, 8.19, 2.41], [7.29, 9.04, 0.55], [1.33, 1.29, 2.5], [7.24, 9.31, 6.61], [9.13, 2.21, 1.54], [5.12, 4.43, 9.7], [7.33, 4.83, 4.75], [9.85, 8.95, 7.29], [0.02, 0.56, 7.53], [10.64, 8.58, 4.83], [7.46, 1.25, 6.6], [1.63, 9.55, 2.72], [1.51, 10.47, 0.19], [1.48, 7.72, 0.59], [9.28, 9.75, 1.87], [8.2, 2.45, 9.3], [3.95, 0.56, 1.78], [3.12, 3.34, 7.83], [5.95, 2.79, 1.7], [4.74, 4.21, 5.61], [0.67, 2.66, 0.44], [5.75, 3.03, 7.82], [8.12, 10.27, 4.41], [1.19, 5.96, 2.32], [2.0, 8.49, 6.64], [3.26, 6.15, 9.06], [2.91, 6.14, 6.59], [9.71, 9.24, 9.99], [3.64, 2.98, 0.36], [1.5, 5.16, 10.71], [3.67, 6.05, 0.94], [9.34, 7.03, 0.25], [3.29, 7.97, 3.88], [7.07, 0.59, 1.99], [10.73, 3.37, 3.06], [7.38, 7.75, 8.96], [6.23, 5.51, 7.61], [7.24, 4.08, 0.08], [0.95, 2.84, 5.75], [8.43, 6.67, 6.34], [0.31, 0.17, 4.64], [6.76, 1.83, 4.29], [2.97, 0.03, 4.26], [3.67, 9.02, 0.63], [5.78, 1.35, 10.11], [0.18, 3.25, 8.5], [9.88, 4.47, 0.65], [10.12, 5.06, 5.19], [8.36, 5.67, 2.54], [2.3, 8.71, 9.23], [8.22, 3.92, 6.83], [4.94, 5.0, 3.09], [6.38, 6.15, 1.08], [5.51, 10.42, 3.62], [4.14, 2.59, 3.59], [4.8, 1.31, 5.93], [2.35, 0.36, 6.7]], "Si": [[4.02, 4.11, 4.14], [8.77, 9.74, 0.32], [3.62, 0.23, 5.76], [1.47, 0.07, 3.5], [10.44, 3.17, 1.46], [8.6, 5.12, 5.76], [2.17, 9.06, 10.79], [2.04, 6.15, 0.96]], "Ti": [[0.75, 4.09, 4.55], [5.32, 1.43, 2.75], [8.29, 5.62, 0.81], [2.11, 7.17, 8.19]]}}, "density": {"method": "The volume that VASP's r²SCAN+rVV10 gave after the learned potential's quench.", "known_error": "It was 4% from the measured density (root mean square) in 45 oxide glasses and dense films.", "g_per_cm3": 6.74}, "thermal_conductivity": {"method": "Calculated by the harmonic theory of Allen and Feldman, in r²SCAN+rVV10 without spin, by our plane-wave PAW DFT code. That relaxed the cell's atoms again at its volume, to 0.003 eV/Å, and found its force constants by perturbation theory, at 500 eV and Γ. They were interpolated to 4×4×4 wavevectors, with the long-ranged forces of the Born charges. A mode's diffusivity sums its couplings to the others by the heat flux, and we gave that sum's delta function a Gaussian's standard deviation of 1.2 meV, which is four spacings of the lower half of the modes. The modes have Bose–Einstein statistics, and the structure is frozen at every temperature. Anharmonicity, the long free paths of sound waves, any electrons' heat and a film's interfaces are left out.", "known_error": "It usually reads low, and it failed its check on films. For about 55 bulk oxide glasses at room temperature, it gave a median 0.8 of the measured value, and 0.65 to 1.1 for eight in ten. About a quarter of those were measured as diffusivities, which we multiplied by our own heat capacities. For 19 oxide and nitride films the median was 0.8 too, but that range was 0.5 to 1.6, and it predicted the changes between one laboratory's films no better than assuming none. In–Zn and In–Ga–Zn oxides read 0.45 to 0.75, and no oxide of Hf or Zr could be checked. Other temperatures are nearly unchecked, and the cold values can be much lower still, as Si₃N₄'s was at 100 K.", "at_300_k_w_per_m_k": 0.706, "along_x_y_and_z_at_300_k_w_per_m_k": [0.671, 0.717, 0.729], "by_temperature_w_per_m_k": {"100 K": 0.342, "150 K": 0.474, "200 K": 0.575, "250 K": 0.65, "300 K": 0.706, "400 K": 0.777, "500 K": 0.818, "600 K": 0.843}}, "dielectric_response": {"method": "Perturbation theory in r²SCAN+rVV10 by our DFT code, on a shifted 2×2×2 mesh, with the ions' part from the harmonic modes at Γ. One soft mode can dominate that part in a cell.", "known_error": "These weren't themselves checked against measurements. In 356 oxide cells both constants were a median 2% above those of a method in VASP, whose static constant erred by about 25% against measured oxides. That one was 1.6 to 1.8 times too high for five of nine films with much La or Zr, and only 0.4 to 0.6 of the four highest measured constants, those of Nb₂O₅, SrTa₂O₆, LaLuO₃ and a bismuth borate.", "electronic_dielectric_constant": 3.86, "static_dielectric_constant": 17.8, "mean_born_charges_e": {"Hf": 4.85, "La": 4.22, "O": -2.28, "Si": 3.57, "Ti": 4.39}}, "run_times": ["r²SCAN+rVV10 relaxation, perturbation theory with a field and Allen–Feldman sums in our DFT code (100 atoms): 739 s on 16 vCPUs (AMD EPYC)."]}